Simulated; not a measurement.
{"formula": "CsNiPdF5", "space_group": "Imma", "property": "dielectric response", "method": {"name": "r²SCAN+U (U = 2.4 eV on Ni) finite displacements for the vibrations and the Born charges, by forces and Berry phases, and HSE06 perturbation theory for the electronic permittivity, at 0 K, in its magnetic order", "program": "dft", "known_error": "In our tests of this method on magnetic insulators in which HSE06 gave a value, most of them with a U, the electronic permittivity was typically 5% from the measured one (12 crystals, whose mean errors reached 10%), and the static one typically 7% (15, many measured at room temperature, whose mean errors reached 21%)."}, "notes": ["Perturbation theory here doesn't take r²SCAN with spin, so the electronic permittivity is HSE06's, on the same structure.", "The indices and the reflectance, at normal incidence, hold well below the gap and above the vibrations, and the polarisability is by Clausius and Mossotti's relation. A single permittivity is a mean over directions, and the single index and the reflectance follow from the mean electronic permittivity. The principal indices are listed lowest first, and the birefringence is their spread.", "Tensors have x along a and y in the plane of a and b, and a Born tensor is that of the atom at its site's listed position, with a row for each direction of the field. An element's sites are numbered in the structure's order.", "The listed frequencies are harmonic, at Γ and transverse, with each degenerate set given once. Stability away from Γ wasn't calculated.", "The remaining notes are on the crystal's structure and ground state.", "In our tests on five chlorides and bromides, the gap in r²SCAN with a U was up to 1.5 eV too narrow. We have tested no fluoride, whose gap may be several eV too narrow.", "r²SCAN+U can choose the wrong magnetic order, or give one to a crystal that really has none."], "caution": "Some of these results are doubtful; see the notes after them.", "structure": {"cell": {"a": 6.464, "b": 7.544, "c": 10.553}, "sites": [["Cs", "4e", 0, 0.25, 0.6179], ["Ni", "4a", 0, 0, 0], ["Pd", "4c", 0.25, 0.25, 0.25], ["F", "4e", 0, 0.25, 0.9308], ["F", "16j", 0.2291, 0.0638, 0.1196]], "relaxed_in": "r²SCAN+U (U = 2.4 eV on Ni)", "starting_structure": "a calculated one from the Materials Project"}, "values": {"static_permittivity": 7.5, "electronic_permittivity": 2.61, "ionic_permittivity": 4.89, "refractive_index": 1.62, "principal_refractive_indices": [1.587, 1.629, 1.63], "birefringence": 0.043, "reflectance_below_the_gap": 0.055, "electronic_polarisability_Å3_per_formula_unit": 10.7, "static_permittivity_tensor": [[5.0, 0, 0], [0, 5.07, 0], [0, 0, 12.4]], "electronic_permittivity_tensor": [[2.52, 0, 0], [0, 2.66, 0], [0, 0, 2.65]], "born_charges_e": [{"site": "Cs", "mean": 1.4, "tensor": [[1.43, 0, 0], [0, 1.54, 0], [0, 0, 1.22]]}, {"site": "Ni", "mean": 2.26, "tensor": [[2.15, 0, 0], [0, 2.33, 0.29], [0, 0.12, 2.31]]}, {"site": "Pd", "mean": 1.76, "tensor": [[0.46, 0, 0.34], [0, 2.39, 0], [0.15, 0, 2.43]]}, {"site": "F1", "mean": -1.16, "tensor": [[-0.87, 0, 0], [0, -1.66, 0], [0, 0, -0.96]]}, {"site": "F2", "mean": -1.06, "tensor": [[-0.79, -0.11, -0.26], [-0.12, -1.15, -0.65], [-0.27, -0.64, -1.25]]}], "infrared_active_frequencies_cm-1": [29, 76, 90, 99, 103, 146, 162, 172, 204, 209, 215, 218, 248, 274, 309, 350, 360, 361, 392, 518, 519, 541], "permittivity_that_each_adds": [2.78, 0.5, 0.27, 0.0, 0.0, 0.02, 0.01, 0.08, 0.13, 0.02, 0.07, 0.0, 0.03, 0.04, 0.09, 0.04, 0.02, 0.18, 0.19, 0.17, 0.22, 0.02], "other_optical_frequencies_cm-1": [41, 65, 72, 73, 103, 115, 116, 160, 169, 180, 220, 226, 234, 258, 275, 316, 374, 375, 448, 506, 522, 542, 555], "highest_polar_longitudinal_frequency_cm-1": 585}, "ground_state": {"method": "r²SCAN+U", "program": "dft", "energy_above_hull_meV_per_atom": 0, "magnetic_order": "antiferromagnetic"}, "notes_on_the_results": {"notes": ["Of the 4.89 that the ions add to the mean permittivity, 2.78 comes from the vibration at 29 cm⁻¹ (kinetic energy 66% Cs, 14% Pd and 13% F) and 0.50 from that at 76 cm⁻¹ (64% Cs, 23% Pd and 11% F). The polar vibrations' mean frequency, weighted by what each adds and taken over inverse squares, is 37 cm⁻¹.", "The lowest optical vibration's kinetic energy is 66% Cs, 14% Pd and 13% F, and the highest one's 100% F.", "Where the gap without exact exchange is narrow or closed, as it is here, HSE06's electronic permittivity can be far off.", "The structure's symmetry forbids piezoelectricity.", "For comparison, the crystal was relaxed again and calculated wholly in PBEsol, with a U of 6.2 eV on Ni. Its volume there is 1.0% smaller. Its gap on the k-mesh is then 0.73 eV. That gives a mean electronic permittivity of 3.02 and a static one of 9.60, with the lowest vibration at 24 cm⁻¹. That relaxation, and any run in PBEsol with phonons or Berry phases, count in this record's times, but not in its values."]}, "run_times": {"this_property": ["r²SCAN+U finite-difference Γ-point phonons with their ground state, 2 runs (16 atoms, spin-polarised): 6.5 min (96 k-points) and 22 min (384 k-points) on 16 vCPUs (AMD EPYC).", "r²SCAN+U single point with Berry-phase polarisation, 17 runs (16 atoms, 6×6×6 k-mesh, spin-polarised): 25 to 73 s each on 16 vCPUs (AMD EPYC), summing to 15 min.", "HSE06 single point (16 atoms, 32 k-points, spin-polarised): 38 s on 16 vCPUs (AMD EPYC).", "HSE06 DFPT permittivity and Born charges with their ground state (16 atoms, 32 k-points, further k-points of its own for the field's response, spin-polarised): 6.1 min on 32 vCPUs (AMD EPYC).", "PBEsol+U single point (16 atoms, 45 k-points, spin-polarised): 13 s on 4 vCPUs (AMD EPYC).", "PBEsol+U single point, 2 runs (16 atoms, spin-polarised): 13 s (144 k-points) and 14 s (192 k-points) on 16 vCPUs (AMD EPYC).", "PBEsol+U relaxation (16 atoms, 72 k-points, spin-polarised, 5 steps): 8 s on 16 vCPUs (AMD EPYC).", "PBEsol+U single point with band energies, 2 runs (16 atoms, 144 k-points, spin-polarised): 12 s (bands at 11 k-points) and 30 s (bands at 164 k-points) on 16 vCPUs (AMD EPYC).", "PBEsol+U DFPT Γ-point phonons, permittivity and Born charges with their ground state (16 atoms, 96 k-points, further k-points of its own for the field's response, spin-polarised): 4.2 min on 16 vCPUs (AMD EPYC).", "Together these used 17 vCPU-hours."]}}